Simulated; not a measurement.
{"material": "rutile TiO₂ with 1 Ca for Ti and 2 Ta for Ti in 8 formula units, in the lowest arrangement found, stress-free", "wanted": "its permittivity, soft modes and gap, as a capacitor's dielectric", "series": ["rutile TiO₂ with 1 Ca for Ti in 8 formula units, made neutral, in the lowest arrangement found, stress-free: what makes it neutral changes", "rutile TiO₂ with 1 M for Ti and 2 Ta for Ti in 8 formula units, in the lowest arrangement found, stress-free: M changes", "rutile TiO₂ with 1 Ca for Ti and 2 M for Ti in 8 formula units, in the lowest arrangement found, stress-free: M changes", "rutile TiO₂ with n times 1 Ca for Ti and 2 Ta for Ti, in the lowest arrangement found, stress-free: the share changes"], "method": "Plane-wave PAW DFT in VASP 6.6.1 (a patched build, r10 and r13), at 0 K and without spin, in a neutral periodic cell, Ti₅CaTa₂O₁₆. It has a cutoff of 600 eV, mostly the GW potentials, a correction for Pulay stress, and 16 k-points, moved a quarter of a step off Γ. The learned potential PET-MAD relaxed all 12 distinct arrangements of the added and missing atoms. It then searched for distortions from 202 shaken starts, and PBEsol relaxed its lowest 6 minima and went on from the lowest. The arrangements had two searches, of which the second and longer favoured symmetric ones, and replaced the first only if PBEsol put it 3 meV per formula unit lower. As the cell repeats, its added Ta and Ca atoms form an endless network of sites under 4.7 Å apart. Each functional relaxed the atoms and the lattice itself, and went on downhill wherever a vibration at Γ was unstable, alone or with a strain, whose stiffness was taken from the learned potential. So only distortions with this cell's period were tried. Force constants are by central differences: along all 69 directions in PBEsol, and along the soft and polar ones (11 in r²SCAN+rVV10 and 12 in the LDA) in the others, with PBEsol's between the rest. Optical permittivities and Born charges are by perturbation theory, which VASP doesn't have for meta-GGAs. So each permittivity that is labelled r²SCAN+rVV10 has that functional's structure and forces, but PBEsol's optical part and Born charges on that structure. For fields of 1 MV/cm, the atoms are relaxed at fixed strain under the field's forces on their zero-field Born charges, with the symmetry that the field leaves. Gaps are on a finer mesh through Γ. A hybrid's is for the r²SCAN+rVV10 structure, as PBEsol's gap there plus the hybrid's change from it on a coarse mesh. The dielectric-dependent hybrid is PBE0 with its share of exact exchange set to 1 over PBEsol's mean optical permittivity there.", "definitions": "Permittivities are relative and at fixed strain, for one domain with classical ions at 0 K, and have no part from moving walls, hopping defects or carriers. a, b and c are the conventional axes of the ideal rutile structure, as this cell deforms them. Where it shears them, values along a, b and c are along the three perpendicular directions that lie nearest to them. A mean is a third of the trace. A numerical range is for every force constant being 0.1 eV/Å² stiffer or softer, and a permittivity is given as over a value where a direction that carries a dipole is too flat to resolve. The permittivity between two fields is the change in electric displacement over the change in field, each applied to the relaxed cell. An axis's soft mode is the lowest transverse vibration that gives at least a tenth of the ions' permittivity along it, or else the one that gives most. Where several give about a tenth, a slight change in the forces can change which that is. A negative frequency is an imaginary one. A polar distortion is one that allows a polarisation which the ions on their ideal sites wouldn't, and may be only a dopant's off-centring. Shifts are from the nearest ideal sites, less the anions' mean shift. Their polarisation has no part from the electrons, and includes that of the atoms that move around a dopant or vacancy, which isn't ferroelectricity. Space groups hold within 0.012 Å, and coordinations are Hoppe's effective ones. A cell's framework is the bonds of the cations on Ti's sites, up to 1.3 times each one's mean length. The cell counts as its phase while it keeps most of the ideal framework's bonds, gains few others, and keeps roughly its shape, so it may be tilted, distorted, or rebuilt around a dopant.", "known_errors": ["Against measurements, where the first method is judged by marks that were set beforehand. In these checks alone, a cell with any polar distortion counts as having a 1/ε of 0, since none of the measured crystals is ferroelectric.", "1/ε of rutile, anatase, SnO₂ and GeO₂ at room temperature, in r²SCAN+rVV10, PBEsol and the LDA: 7 values are off by a mean 27%, 31% and 21%, or with signs −23%, −31% and −19% (mark 20%). That misses.", "1/ε of rutile, titanates and BaZrO₃ under 50 K, in r²SCAN+rVV10, PBEsol and the LDA: 6 values are off by a mean 32%, 49% and 31%, or with signs −27%, −49% and −2.7% (mark 20%). That misses.", "1/ε between undoped oxides or their axes, in r²SCAN+rVV10, PBEsol and the LDA: 20 changes are off by 23%, 24% and 26% of their mean size (mark 50%); the sign is right in 20, 20 and 20 of 20 (mark 80%). That passes. Scored again afterwards, with each polar cell's own permittivity: 20 changes are off by 24%, 26% and 26% of their mean size; the sign is right in 20, 19 and 20 of 20.", "1/ε with doping or alloying, in rutile, perovskites and MgO, where Al in rutile has only a sign, in r²SCAN+rVV10, PBEsol and the LDA: 7 changes are off by 132%, 122% and 136% of their mean size (mark 50%); the sign is right in 8, 5 and 7 of 10 (mark 80%). That misses. Scored again afterwards, with each polar cell's own permittivity: 7 changes are off by 62%, 72% and 63% of their mean size; the sign is right in 8, 6 and 7 of 10.", "SrTiO₃'s permittivity between ±1 MV/cm at room temperature, from a fit that is probably extrapolated, and which of two directions in rutile a field lowers more, in r²SCAN+rVV10, PBEsol and the LDA: 1 value is off by 39%, 54% and 17%, or with signs 39%, 54% and 17% (mark 30%); the sign is right in 1, 1 and 1 of 1 (mark 100%). That misses.", "Undoped oxides' soft modes at room temperature, in r²SCAN+rVV10, PBEsol and the LDA: 11 values are off by a mean 17%, 27% and 15%, or with signs −14%, −27% and −9% (mark 15%). That misses.", "Undoped oxides' lattice constants at room temperature, in r²SCAN+rVV10, PBEsol and the LDA: 12 values are off by a mean 0.2%, 0.3% and 1.2%, or with signs −0.2%, −0.3% and −1.2% (mark 0.5%). That passes.", "Undoped oxides' optical permittivity, which for the first method is PBEsol's on its structure, in r²SCAN+rVV10, PBEsol and the LDA: 7 values are off by a mean 15%, 16% and 15%, or with signs 15%, 16% and 15% (mark 10%). That misses.", "Undoped oxides' gaps, mostly optical ones, in HSE06, the dielectric-dependent hybrid, r²SCAN+rVV10, PBEsol and the LDA: 18 values are off by a mean 8%, 6%, 29%, 42% and 40%, or with signs −2.6%, 3.0%, −29%, −42% and −40% (mark 10%); 11 changes are off by 38%, 20%, 38%, 48% and 43% of their mean size (mark 50%); the sign is right in 10, 11, 10, 9 and 10 of 11 (mark 80%). That passes.", "Undoped rutile TiO₂ is much too soft here. Its permittivity in r²SCAN+rVV10 is about 270 along a and 440 along c, against a measured 90 and 167 at room temperature, and 115 and 251 at 4 K (Samara and Peercy). So it probably turns polar too readily with strain or dopants. In PBEsol even the stress-free crystal distorts, by its vibration at (½, ½, ¼), which the real one doesn't.", "A ferroelectric cell's permittivity is that of one frozen domain. So a dopant or strain that makes it more polar can lower it here, and yet raise it at room temperature, by bringing the Curie point nearer. No such permittivity has a check against measurements.", "A finer k-mesh moved a soft mode's force constant by up to 0.1 eV/Å² in rutile, anatase and SrTiO₃, which is about 3% of a permittivity of 100, and 30% of one of 1,000. Equivalent axes can differ by as much. Four cases were repeated whole on finer meshes, which moved their gaps by under 1%.", "In the first 63 repeats in Quantum ESPRESSO, with other potentials, PBEsol's 1/ε differed by a median 3%. Soft crystals differed more: KTaO₃'s permittivity was about 330 here and 2,500 there, and BaO's 109 and 75.", "A doped cell is one arrangement, and not an average over them. So the arrangement, and the cell's shape, can decide the sign of a change, and of a trend with the share.", "The learned potential slightly favours polar forms. Of the first 135 cells that were searched again from another seed, two ended lower, by 1 and 4 meV per formula unit. "], "doubts": ["Some of these results are doubtful; see the notes after them."], "static_permittivity_along_a_b_c": {"r²SCAN+rVV10": [104, 104, 78.6], "PBEsol": [113, 113, 92.7], "LDA": [89.7, 89.7, 73.9]}, "mean_static_permittivity": {"r²SCAN+rVV10": 95.4, "PBEsol": 106, "LDA": 84.4}, "principal_static_permittivities": {"r²SCAN+rVV10": [61.2, 109, 116], "PBEsol": [60.6, 120, 138], "LDA": [63.9, 92.2, 97.1]}, "optical_permittivity_along_a_b_c": {"PBEsol on the r²SCAN+rVV10 structure": [6.06, 6.06, 6.75], "PBEsol": [5.99, 5.99, 6.7], "LDA": [6.15, 6.15, 6.82]}, "along b (the most polarisable axis in PBEsol)": {"static_permittivity's_numerical_range": {"r²SCAN+rVV10": [96.9, 113], "PBEsol": [104, 125], "LDA": [84.8, 95.6]}, "permittivity_between_fields_of_±1_MV_per_cm": {"r²SCAN+rVV10": 100, "PBEsol": 105, "LDA": 87.8}, "polarisation_gained_in_each_field_uC_per_cm2": {"r²SCAN+rVV10": [8.49, 9.08], "PBEsol": [9.03, 9.34], "LDA": [7.68, 7.7]}, "energy_stored_in_each_field_J_per_cm3": {"r²SCAN+rVV10": [4.1, 4.47], "PBEsol": [4.36, 4.49], "LDA": [3.79, 3.8]}}, "soft_mode_along_a_b_c_per_cm": {"r²SCAN+rVV10": [56, 56, 93], "PBEsol": [55, 55, 55], "LDA": [59, 59, 104]}, "its_share_of_the_ions'_permittivity": {"r²SCAN+rVV10": [0.27, 0.27, 0.25], "PBEsol": [0.24, 0.24, 0.13], "LDA": [0.24, 0.24, 0.32]}, "the_cell's_lowest_and_highest_optical_vibration_per_cm": {"PBEsol": [55, 853]}, "gap_eV": {"r²SCAN+rVV10": 2.46, "PBEsol": 2.11, "LDA": 2.06, "HSE06": 3.65, "dielectric-dependent hybrid": 3.54}, "dielectric-dependent_hybrid's_share_of_exact_exchange": 0.159, "space_group": {"r²SCAN+rVV10": "Cm, with a polar distortion", "PBEsol": "Cm, with a polar distortion", "LDA": "Cm, with a polar distortion"}, "a_b_c_A": {"r²SCAN+rVV10": [4.7, 4.7, 3.053], "PBEsol": [4.712, 4.712, 3.045], "LDA": [4.664, 4.664, 3.021]}, "angles_deg": {"r²SCAN+rVV10": [89.7, 89.7, 88.5], "PBEsol": [89.7, 89.7, 88.4], "LDA": [89.8, 89.8, 88.7]}, "volume_per_formula_unit_A3": {"r²SCAN+rVV10": 33.7, "PBEsol": 33.79, "LDA": 32.85}, "mean_polar_shift_of_Ti_along_a_b_c_A": {"r²SCAN+rVV10": [0.072, 0.072, 0.046], "PBEsol": [0.079, 0.079, 0.05], "LDA": [0.066, 0.066, 0.044]}, "polarisation_of_the_ions'_shifts_by_formal_charges_uC_per_cm2": {"r²SCAN+rVV10": 11.8, "PBEsol": 12.7, "LDA": 11.0}, "what_explains_them_in_r²SCAN+rVV10": {"by_element": {"Ti": {"mean_bond_A": 1.939, "shortest_bond_A": 1.804, "coordination": 5.3, "largest_shift_A": 0.28, "mean_PBEsol_born_charge_along_a_b_c_e": [5.53, 5.53, 6.7]}, "Ta": {"mean_bond_A": 1.98, "shortest_bond_A": 1.912, "coordination": 5.8, "largest_shift_A": 0.06, "mean_PBEsol_born_charge_along_a_b_c_e": [7.49, 7.49, 7.54]}, "Ca": {"mean_bond_A": 2.218, "shortest_bond_A": 2.166, "coordination": 5.9, "largest_shift_A": 0.04, "mean_PBEsol_born_charge_along_a_b_c_e": [2.69, 2.69, 3.1]}, "O": {"largest_shift_A": 0.3, "mean_PBEsol_born_charge_along_a_b_c_e": [-2.83, -2.83, -3.23]}}, "framework's_bonds": {"ideal": 48, "lost": 0, "new": 0}, "valence_edge": {"over_the_mean_potential_at_the_oxygen_cores_eV": 122.65, "elements'_shares": {"O": 0.99}}, "conduction_edge": {"over_the_mean_potential_at_the_oxygen_cores_eV": 125.11, "elements'_shares": {"Ti": 0.88, "Ta": 0.07, "O": 0.05}}}, "changes": {"from": "rutile TiO₂, stress-free", "1000 over the mean static permittivity": {"r²SCAN+rVV10": 7.4, "PBEsol": 7.3, "LDA": 7.7, "methods_agree_on_the_sign": "yes"}, "the permittivity between fields of ±1 MV/cm along the most polarisable axis": {"r²SCAN+rVV10": -204.0, "PBEsol": -310.0, "LDA": -184.2, "methods_agree_on_the_sign": "yes"}, "the gap, in eV": {"r²SCAN+rVV10": 0.25, "PBEsol": 0.24, "LDA": 0.22, "HSE06": 0.25, "dielectric-dependent hybrid": 0.54, "methods_agree_on_the_sign": "yes"}}, "r²SCAN+rVV10_structure": {"cell_A": [[4.759, 4.759, 0.022], [4.64, -4.64, 0.0], [-4.713, -0.073, -6.116]], "fractional_positions": {"Ti": "0.3653 0.8829 0.7658; 0.8890 0.3609 0.7218; 0.2877 0.2543 0.5087; 0.6252 0.1170 0.2340; 0.5062 0.4953 0.9906", "Ta": "0.1199 0.6241 0.2482; 0.7375 0.7486 0.4971", "Ca": "0.9978 0.0038 0.0075", "O": "0.3784 0.1860 0.7595; 0.3784 0.5736 0.7595; 0.0508 0.7519 0.5037; 0.4487 0.7520 0.5040; 0.1503 0.3565 0.2979; 0.1503 0.9414 0.2979; 0.1853 0.4998 0.9995; 0.8566 0.0669 0.7145; 0.8566 0.6477 0.7145; 0.5564 0.2495 0.4990; 0.9370 0.2446 0.4892; 0.6151 0.4246 0.2397; 0.3166 0.9988 0.9977; 0.6713 0.9990 0.9981; 0.6151 0.8151 0.2397; 0.8045 0.5058 0.0116"}}, "notes_on_the_results": {"doubts": ["In r²SCAN+rVV10, PBEsol and the LDA the cell is polar, so its permittivity may be a frozen ferroelectric's, and far from that at room temperature."]}, "run_times": ["a search with the learned potential PET-MAD, 3 runs (24 atoms): 94 to 145 s each on 16 vCPUs (AMD EPYC, Intel Xeon).", "a search with the learned potential PET-MAD, 3 runs (24 atoms): 104 to 200 s each on 32 vCPUs (Intel Xeon).", "PBEsol relaxation in VASP, 22 runs (24 atoms): 77 to 872 s each on 16 vCPUs (AMD EPYC, Intel Xeon).", "PBEsol forces on displaced atoms in VASP, 14 runs (24 atoms): 631 to 1,566 s each on 16 vCPUs (AMD EPYC, Intel Xeon).", "r²SCAN+rVV10 relaxation in VASP, 4 runs (24 atoms): 476 to 959 s each on 16 vCPUs (AMD EPYC, Intel Xeon).", "PBEsol permittivity and Born charges by perturbation theory in VASP, 3 runs (24 atoms): 634 to 1,373 s each on 16 vCPUs (AMD EPYC).", "r²SCAN+rVV10 forces on displaced atoms in VASP, 8 runs (24 atoms): 828 to 1,433 s each on 16 vCPUs (AMD EPYC, Intel Xeon).", "LDA relaxation in VASP, 4 runs (24 atoms): 238 to 591 s each on 16 vCPUs (AMD EPYC, Intel Xeon).", "LDA forces on displaced atoms in VASP, 7 runs (24 atoms): 108 to 867 s each on 16 vCPUs (AMD EPYC, Intel Xeon).", "r²SCAN+rVV10 relaxation under constant forces in VASP, 4 runs (24 atoms): 1,096 to 1,952 s each on 16 vCPUs (AMD EPYC).", "r²SCAN+rVV10 levels on a fine mesh in VASP (24 atoms): 669 s on 16 vCPUs (AMD EPYC).", "PBEsol relaxation under constant forces in VASP, 2 runs (24 atoms): 571 to 664 s each on 16 vCPUs (AMD EPYC).", "PBEsol levels on a fine mesh in VASP, 5 runs (24 atoms): 275 to 515 s each on 16 vCPUs (AMD EPYC, Intel Xeon).", "LDA permittivity and Born charges by perturbation theory in VASP (24 atoms): 1,188 s on 16 vCPUs (AMD EPYC).", "LDA relaxation under constant forces in VASP, 2 runs (24 atoms): 446 to 516 s each on 16 vCPUs (AMD EPYC).", "LDA levels on a fine mesh in VASP (24 atoms): 300 s on 16 vCPUs (Intel Xeon).", "HSE06 single point in VASP, 4 runs (24 atoms): 1,089 to 2,588 s each on 32 vCPUs (AMD EPYC, Intel Xeon).", "dielectric-dependent hybrid single point in VASP (24 atoms): 785 s on 32 vCPUs (AMD EPYC)."]}